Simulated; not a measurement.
{"formula": "RhPtSn", "space_group": "P6_3/mmc", "property": "Mössbauer parameters", "of": {"nucleus": "119Sn"}, "method": {"name": "r²SCAN", "program": "dft", "known_error": "In our tests its isomer shifts missed 27 measured ones by 0.12 mm/s on average, and its splittings were typically a quarter off, and too large for tin(II)."}, "notes": ["The parameters are for atoms at rest. Velocities are for the γ ray of 23.87 keV. The splitting has the sign of eQVzz, for the excited level's tabulated quadrupole moment Q of −132 mb (Stone, IAEA, INDC(NDS)-0833, 2021).", "The isomer shift is against CaSnO₃ or SnO₂, from the density at the nucleus by a straight line that is fitted to the measured shifts of 27 sites. How well it ranks similar crystals hasn't been tested.", "Spin–orbit coupling is left out, which can move the gradients at and beside Pt and Sn. In our tests it moved some heavy elements' by next to nothing, and Bi's in Bi₂Se₃ by over half."], "values": {"sites": {"Sn": {"isomer_shift_mm_per_s": 1.4, "quadrupole_splitting_mm_per_s": -1.06, "Vzz_1e21_V_per_m2": 12.7, "asymmetry": 0, "Vzz_axis": "along c (towards a neighbouring Rh)"}}}, "structure": {"cell": {"a": 4.487, "c": 5.612}, "sites": [["Rh", "2c", "1/3", "2/3", 0.25], ["Pt", "2a", 0, 0, 0], ["Sn", "2d", "1/3", "2/3", 0.75]], "relaxed_in": "r²SCAN", "starting_structure": "a calculated one from the Alexandria database"}, "ground_state": {"method": "r²SCAN", "program": "dft", "energy_above_hull_meV_per_atom": 59, "magnetic_order": "none"}, "notes_on_the_results": {"notes": ["By Löwdin's projections, Sn's valence shell holds 1.33 s and 2.64 p electrons, of which the p orbital along the axis of Vzz holds 0.80 electrons, and the two across it 0.92 each on average. These counts move charge from anions to cations, so they compare only between sites with like neighbours, and to about 0.03 electron. In our tests an imbalance of under 0.2 electron followed the gradient poorly. In a few test crystals an s electron was worth about +3.6 mm/s of shift, and a p electron −0.4."]}, "run_times": {"this_property": ["r²SCAN single point with electric field gradients, 2 runs (6 atoms): 19 s (2,352 k-points) and 32 s (4,860 k-points) on 4 vCPUs (AMD EPYC).", "r²SCAN single point (6 atoms, 1,089 k-points): 13 s on 4 vCPUs (AMD EPYC).", "Together these used 4.3 vCPU-minutes."]}}